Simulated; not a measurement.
{"formula": "La4ZnSn3", "space_group": "Pmm2", "property": "Bader charges", "method": {"name": "r²SCAN, with Bader's analysis of the density", "program": "our DFT code", "known_error": "In our tests on over 100 crystals, our DFT code's and VASP's mean charges of an element differed by 0.01 e in the median, and by about 0.3 e at most, in perchlorates, where our DFT code's match a calculation with all the electrons."}, "notes": ["Sites are numbered by element in the order of the structure's list, and are given only where an element's atoms differ by 0.05 e or more.", "A Bader charge is not an oxidation state: in a salt it's usually smaller, and in an alloy it also counts how the atoms share the space.", "Our own script averages the atoms' charges, and gives any maximum of the density on a bond between two like atoms of a non-metal or metalloid to those atoms.", "Electrons between the atoms, as in an electride, count as an atom's unless the density has a maximum there.", "The values leave out spin–orbit coupling.", "The remaining notes are on the crystal's structure and ground state.", "r²SCAN can give a metal moments that are too large, or that the real one lacks, and can choose the wrong order."], "structure": {"cell": {"a": 4.469, "b": 4.687, "c": 12.009}, "sites": [["La", "1a", 0, 0, 0], ["La", "1b", 0, 0.5, 0.4916], ["La", "1c", 0.5, 0, 0.7118], ["La", "1d", 0.5, 0.5, 0.2174], ["Zn", "1a", 0, 0, 0.2791], ["Sn", "1b", 0, 0.5, 0.7712], ["Sn", "1c", 0.5, 0, 0.4263], ["Sn", "1d", 0.5, 0.5, 0.938]], "relaxed_in": "r²SCAN", "starting_structure": "a calculated one from the Alexandria database"}, "values": {"mean_charges_e": {"La": 1.29, "Zn": -1.02, "Sn": -1.38}, "charges_of_unlike_sites_e": {"La1": 1.29, "La2": 1.31, "La3": 1.3, "La4": 1.26, "Sn1": -1.29, "Sn2": -1.55, "Sn3": -1.3}, "mean_basin_volumes_Å3": {"La": 27.4, "Zn": 29.4, "Sn": 37.6}}, "ground_state": {"method": "r²SCAN", "program": "our DFT code", "energy_above_hull_meV_per_atom": 77, "magnetic_order": "antiferromagnetic"}, "run_times": {"this_property": ["Our DFT code, r²SCAN single point with Bader charges (16 atoms, 168 k-points, spin-polarised): 3.9 min on 16 vCPUs (AMD EPYC)."]}}